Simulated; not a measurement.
{"material": "amorphous DyLaO₃ on monolayer MoS₂", "family": "amorphous insulators on monolayer channels", "design": {"channel": "MoS2", "host": "Dy", "guest": "La", "share": 0.5, "nitrogen": 0}, "what": "one periodic stack of amorphous DyLaO₃ and monolayer MoS₂, with two interfaces", "formula": "Dy21La21Mo12H8O67S24", "method": "A stack is periodic, with one perfect trigonal prismatic sheet of 12 formula units between the two faces of a film of the insulator. The film was melted and quenched alone by the learned potential PET-MAD, with every mass set to 25 u, and four hydrogens on each face, which extra anions balance (two H₂O in an oxide). Restraints kept it within 21 Å, the anions apart, and each hydrogen on an anion near its face. That potential, with D3's dispersion, laid the sheet on the film and set the stack's height. Then r²SCAN+rVV10 relaxed its atoms for up to about eight steps at Γ, and r²SCAN at one other k-point lined up the sheet and the film's middle by the potentials at their atoms. The insulator's edges are medians over 6 cells of the glass alone, which PET-MAD quenched and r²SCAN relaxed. They are from PBE0 with 1/ε∞ of exact exchange, in one snapshot of PET-MAD's zero-point and 300 K vibrations. The sheet is cut from the 2H crystal, as r²SCAN+rVV10 relaxes that. Its edges are the free sheet's in HSE06, each moved as spin–orbit coupling moves r²SCAN's. The code is our DFT code, but for the crystal, the spin–orbit shifts and the glass's ε∞, which are VASP's.", "check_against_measurements": {"summary": "This method failed its check, against 20 barriers for holes by photoemission on MoS₂ and WS₂ of one or more layers. A change of insulator was 1.31 eV off (root mean square), where 0.5 was allowed and predicting no change gives 1.28. The values were 1.0 eV off, and the worst, one each of TiO₂ and ZnO, 2.5 eV. Three changes of channel on silica were 0.95 eV off, against 0.57. Six conduction edges by internal photoemission were from 0.4 eV too low to 1.4 eV too high. These figures are from before hydrogen was tethered to the anions in the melt. The channel's gap, which the barrier for electrons subtracts, is unchecked, as are the density, the permittivity and the bonds.", "properties": {}}, "known_limit": "Where our DFT code holds a lanthanide's 4f shell in the core, it uses pslibrary's PAW files with an added f projector. That projector was set by agreement with VASP, so a repeat in VASP isn't wholly independent.", "caveats": ["The barriers rest on the dipoles of the film's faces, which the potential and the assumed amount of hydrogen set, and the standard errors leave that out. The potential feels no long-range field, and nothing keeps a film unpolarised. So a stack's barriers are for the film's middle, between faces whose own can differ by 2 eV. An insulator that is grown on a sheet may meet it quite differently, and its screening of the sheet's gap isn't included.", "A stack has a gap if r²SCAN gives it over 0.3 eV at its one k-point. The others are averaged in, and the mean is unsound if they are the majority.", "The learned potential treated Dy as Y. DFT has Dy with its 4f shell in the core, so the edges leave out any 4f levels.", "By our own rule, a cell is partly crystallised if its cations' strongest Bragg peak is over half a perfect crystal's. Glassy ones have 0.15 to 0.4 of it, and some lie between.", "The hybrid's gaps of these glasses can miss those of real films by about 2 eV either way. Silica's is 9.9 eV against a measured 8.9 (Afanas'ev and Stesmans, 2000).", "The quick quench leaves defects in some films, such as molecules of water, or silicon with under four anions."], "this_stack": {"electron_barrier_ev": 3.488, "hole_barrier_ev": -0.291, "r2scan_gap_at_one_k_point_ev": 0.848}, "mean_of_all_stacks": {"electron_barrier_ev": 3.378, "hole_barrier_ev": -0.187, "percent_with_a_gap": 100.0}, "partly_crystallised": false, "strongest_bragg_peak_of_the_cations": 0.415, "closest_pair_across_without_hydrogen": {"atoms": "S–O", "angstrom": 2.83}, "hydrogens_on_no_anion": 0, "oxygens_with_two_or_more_hydrogens": 0, "quench_ps": 15.0, "structure_from_learned_potential": {"lattice_angstrom": [[11.0, 0.0, 0.0], [-5.5, 9.526, 0.0], [0.0, 0.0, 25.127]], "sites_fractional": [["Mo", 0.1811, 0.6776, 0.0529], ["S", 0.8484, 0.3428, 0.9899], ["S", 0.8466, 0.3427, 0.1135], ["Mo", 0.3464, 0.0079, 0.0526], ["S", 0.0145, 0.6774, 0.9911], ["S", 0.0135, 0.6746, 0.1151], ["Mo", 0.1813, 0.175, 0.0536], ["S", 0.8498, 0.8432, 0.992], ["S", 0.8452, 0.8406, 0.115], ["Mo", 0.3454, 0.5065, 0.0526], ["S", 0.0164, 0.1755, 0.992], ["S", 0.014, 0.1764, 0.1152], ["Mo", 0.5108, 0.8415, 0.0518], ["S", 0.181, 0.5109, 0.9916], ["S", 0.181, 0.5099, 0.1148], ["Mo", 0.5118, 0.3406, 0.0514], ["S", 0.1793, 0.0081, 0.9917], ["S", 0.181, 0.0083, 0.1159], ["Mo", 0.68, 0.6741, 0.0523], ["S", 0.3442, 0.3403, 0.9902], ["S", 0.3478, 0.3422, 0.1145], ["Mo", 0.847, 0.0086, 0.053], ["S", 0.5103, 0.6732, 0.9913], ["S", 0.5126, 0.6752, 0.1121], ["Mo", 0.6792, 0.1754, 0.0514], ["S", 0.3455, 0.8423, 0.99], ["S", 0.3477, 0.8428, 0.1146], ["Mo", 0.8475, 0.5092, 0.0521], ["S", 0.5119, 0.174, 0.9895], ["S", 0.513, 0.1761, 0.1134], ["Mo", 0.0144, 0.8418, 0.0538], ["S", 0.68, 0.5079, 0.9899], ["S", 0.6782, 0.5055, 0.1138], ["Mo", 0.0143, 0.3427, 0.053], ["S", 0.6799, 0.0064, 0.9904], ["S", 0.6779, 0.0088, 0.1132], ["O", 0.9436, 0.404, 0.8431], ["O", 0.1246, 0.2197, 0.4268], ["O", 0.5814, 0.7464, 0.5445], ["O", 0.6637, 0.723, 0.8894], ["Dy", 0.8363, 0.4485, 0.3802], ["Dy", 0.0771, 0.6642, 0.6623], ["O", 0.0096, 0.3969, 0.3966], ["Dy", 0.4305, 0.8926, 0.6719], ["O", 0.2255, 0.6569, 0.2587], ["O", 0.2442, 0.9785, 0.324], ["Dy", 0.0757, 0.5521, 0.7842], ["La", 0.2651, 0.8874, 0.5461], ["O", 0.0661, 0.3902, 0.7316], ["O", 0.7933, 0.1252, 0.7647], ["La", 0.3473, 0.1642, 0.7558], ["O", 0.0442, 0.2472, 0.2914], ["La", 0.6894, 0.0012, 0.5741], ["La", 0.463, 0.2496, 0.6098], ["Dy", 0.101, 0.4535, 0.3139], ["O", 0.5529, 0.7765, 0.7897], ["O", 0.7894, 0.8947, 0.4544], ["O", 0.7966, 0.6385, 0.5364], ["O", 0.8632, 0.2243, 0.5828], ["Dy", 0.2872, 0.195, 0.4728], ["O", 0.9147, 0.48, 0.6285], ["O", 0.7202, 0.6027, 0.7985], ["La", 0.0817, 0.2443, 0.58], ["O", 0.854, 0.0373, 0.3571], ["La", 0.8415, 0.2633, 0.6792], ["O", 0.0448, 0.9222, 0.4118], ["Dy", 0.5153, 0.4852, 0.3522], ["O", 0.0752, 0.7393, 0.4888], ["La", 0.7039, 0.2278, 0.8197], ["Dy", 0.7046, 0.9241, 0.8553], ["O", 0.7324, 0.5799, 0.3907], ["La", 0.3473, 0.599, 0.5664], ["O", 0.8813, 0.9499, 0.5849], ["O", 0.2823, 0.1421, 0.666], ["O", 0.706, 0.2017, 0.2172], ["O", 0.4673, 0.0311, 0.6], ["Dy", 0.3825, 0.8273, 0.8057], ["O", 0.0693, 0.8184, 0.6124], ["O", 0.0472, 0.654, 0.3501], ["O", 0.2533, 0.4184, 0.6294], ["O", 0.3159, 0.5153, 0.3415], ["O", 0.1716, 0.0781, 0.5443], ["La", 0.7111, 0.7025, 0.6106], ["La", 0.9465, 0.7962, 0.7911], ["La", 0.5372, 0.8256, 0.4479], ["O", 0.5522, 0.9942, 0.8527], ["O", 0.4625, 0.3111, 0.412], ["O", 0.5556, 0.3327, 0.2992], ["Dy", 0.1898, 0.834, 0.4084], ["O", 0.5018, 0.2784, 0.5213], ["La", 0.104, 0.1019, 0.3386], ["O", 0.8194, 0.9942, 0.227], ["O", 0.8674, 0.1416, 0.8826], ["La", 0.6009, 0.5097, 0.4811], ["O", 0.495, 0.6019, 0.427], ["O", 0.6819, 0.1961, 0.3802], ["Dy", 0.5762, 0.191, 0.4592], ["O", 0.6341, 0.7243, 0.3233], ["Dy", 0.8219, 0.8124, 0.3787], ["La", 0.9558, 0.8712, 0.5074], ["Dy", 0.0134, 0.1582, 0.7627], ["O", 0.2664, 0.5729, 0.8307], ["O", 0.9488, 0.62, 0.7365], ["O", 0.7721, 0.3991, 0.4661], ["O", 0.4148, 0.9934, 0.7475], ["Dy", 0.8023, 0.1375, 0.2874], ["O", 0.1037, 0.434, 0.5243], ["O", 0.1037, 0.0056, 0.7469], ["La", 0.0681, 0.7681, 0.2742], ["O", 0.2707, 0.7339, 0.6124], ["O", 0.1895, 0.2683, 0.8193], ["O", 0.5026, 0.29, 0.8414], ["Dy", 0.7216, 0.4005, 0.243], ["O", 0.5161, 0.7299, 0.6678], ["La", 0.3267, 0.5229, 0.7092], ["O", 0.6084, 0.4758, 0.6398], ["La", 0.9318, 0.5036, 0.5351], ["O", 0.675, 0.3048, 0.734], ["O", 0.3409, 0.4059, 0.5087], ["O", 0.3445, 0.0201, 0.4585], ["O", 0.8293, 0.7913, 0.6952], ["Dy", 0.049, 0.9804, 0.6575], ["Dy", 0.7497, 0.7727, 0.2471], ["Dy", 0.7064, 0.8907, 0.7243], ["O", 0.5164, 0.6796, 0.2316], ["O", 0.464, 0.4304, 0.7463], ["Dy", 0.447, 0.7524, 0.3058], ["O", 0.6595, 0.0592, 0.486], ["O", 0.6637, 0.0174, 0.6669], ["O", 0.1521, 0.7735, 0.8333], ["La", 0.8766, 0.1572, 0.4312], ["O", 0.8331, 0.6298, 0.2372], ["O", 0.869, 0.3845, 0.2948], ["O", 0.8575, 0.9416, 0.7976], ["La", 0.5072, 0.5298, 0.8302], ["Dy", 0.4799, 0.0879, 0.3314], ["Dy", 0.7013, 0.5074, 0.7208], ["O", 0.2571, 0.7036, 0.7263], ["O", 0.3978, 0.8498, 0.3765], ["O", 0.3292, 0.7221, 0.4914], ["La", 0.1116, 0.3637, 0.8778], ["O", 0.9433, 0.8737, 0.3001], ["La", 0.2352, 0.4767, 0.4413], ["O", 0.9837, 0.1352, 0.6756], ["O", 0.5637, 0.9818, 0.2885], ["H", 0.6309, 0.1193, 0.201], ["H", 0.2428, 0.64, 0.2226], ["H", 0.4751, 0.6602, 0.1968], ["H", 0.8047, 0.0204, 0.1922], ["H", 0.8408, 0.1538, 0.9179], ["H", 0.4605, 0.2435, 0.8745], ["H", 0.702, 0.7081, 0.9212], ["H", 0.143, 0.7569, 0.8711]]}, "structure_after_r2scan": {"lattice_angstrom": [[11.0, 0.0, 0.0], [-5.5, 9.526, 0.0], [0.0, 0.0, 25.127]], "sites_fractional": [["Mo", 0.1712, 0.6367, 0.0547], ["S", 0.8387, 0.3023, 0.9913], ["S", 0.8372, 0.3005, 0.116], ["Mo", 0.338, 0.9683, 0.0539], ["S", 0.0049, 0.6366, 0.9925], ["S", 0.0045, 0.6343, 0.1173], ["Mo", 0.1707, 0.1341, 0.0555], ["S", 0.8393, 0.8021, 0.993], ["S", 0.8354, 0.8025, 0.1167], ["Mo", 0.3377, 0.4669, 0.0545], ["S", 0.007, 0.1353, 0.9928], ["S", 0.0032, 0.1347, 0.1171], ["Mo", 0.5034, 0.8002, 0.053], ["S", 0.1717, 0.4704, 0.9938], ["S", 0.1709, 0.4685, 0.1169], ["Mo", 0.5041, 0.3006, 0.0538], ["S", 0.1698, 0.9677, 0.9928], ["S", 0.1721, 0.9676, 0.1177], ["Mo", 0.6702, 0.6342, 0.0539], ["S", 0.3359, 0.2996, 0.992], ["S", 0.3388, 0.3013, 0.1169], ["Mo", 0.8376, 0.9694, 0.0539], ["S", 0.502, 0.6316, 0.9917], ["S", 0.5034, 0.6335, 0.1148], ["Mo", 0.6709, 0.1354, 0.0531], ["S", 0.3365, 0.8016, 0.9913], ["S", 0.3394, 0.8024, 0.1164], ["Mo", 0.8387, 0.4683, 0.0542], ["S", 0.5035, 0.1346, 0.9911], ["S", 0.505, 0.1346, 0.1157], ["Mo", 0.0042, 0.8014, 0.0555], ["S", 0.6715, 0.4681, 0.9918], ["S", 0.6706, 0.467, 0.1164], ["Mo", 0.0037, 0.3008, 0.0544], ["S", 0.6711, 0.9677, 0.9908], ["S", 0.6686, 0.9681, 0.1148], ["O", 0.9507, 0.3835, 0.8453], ["O", 0.1375, 0.2453, 0.4225], ["O", 0.5966, 0.7444, 0.5403], ["O", 0.6508, 0.734, 0.8948], ["Dy", 0.8321, 0.4705, 0.3745], ["Dy", 0.0817, 0.674, 0.6631], ["O", 0.0166, 0.421, 0.3899], ["Dy", 0.4356, 0.9106, 0.6743], ["O", 0.2334, 0.6822, 0.2564], ["O", 0.2457, 1.0, 0.3205], ["Dy", 0.0712, 0.5408, 0.7854], ["La", 0.2708, 0.9027, 0.5491], ["O", 0.0655, 0.3788, 0.7341], ["O", 0.771, 0.1016, 0.7755], ["La", 0.3365, 0.178, 0.7549], ["O", 0.0426, 0.2678, 0.2868], ["La", 0.7029, 0.0082, 0.5752], ["La", 0.4497, 0.2614, 0.6074], ["Dy", 0.1074, 0.4761, 0.3099], ["O", 0.5497, 0.7817, 0.787], ["O", 0.7991, 0.9259, 0.4556], ["O", 0.809, 0.6511, 0.5351], ["O", 0.88, 0.2233, 0.5859], ["Dy", 0.2979, 0.2111, 0.4656], ["O", 0.9366, 0.4903, 0.6248], ["O", 0.7251, 0.6005, 0.8026], ["La", 0.1048, 0.2668, 0.569], ["O", 0.8628, 0.067, 0.3579], ["La", 0.8518, 0.2704, 0.6779], ["O", 0.0519, 0.9458, 0.4111], ["Dy", 0.5285, 0.5168, 0.3535], ["O", 0.0858, 0.7618, 0.4869], ["La", 0.6698, 0.214, 0.8131], ["Dy", 0.7041, 0.9333, 0.8516], ["O", 0.744, 0.6147, 0.3954], ["La", 0.3675, 0.6258, 0.5687], ["O", 0.8928, 0.9596, 0.5872], ["O", 0.2628, 0.1695, 0.6645], ["O", 0.6834, 0.2128, 0.2177], ["O", 0.4572, 0.0495, 0.6062], ["Dy", 0.3777, 0.8279, 0.8057], ["O", 0.0729, 0.8298, 0.6138], ["O", 0.0435, 0.6749, 0.3487], ["O", 0.2514, 0.434, 0.626], ["O", 0.3266, 0.5355, 0.3351], ["O", 0.1866, 0.0907, 0.5376], ["La", 0.7222, 0.7046, 0.6113], ["La", 0.9525, 0.7944, 0.7885], ["La", 0.5441, 0.8506, 0.449], ["O", 0.5423, 0.9918, 0.857], ["O", 0.4796, 0.3444, 0.4114], ["O", 0.6093, 0.4104, 0.3016], ["Dy", 0.1817, 0.8462, 0.4088], ["O", 0.5062, 0.2948, 0.5187], ["La", 0.1071, 0.1294, 0.3363], ["O", 0.8085, 0.015, 0.2279], ["O", 0.8927, 0.1292, 0.8872], ["La", 0.6045, 0.5351, 0.4819], ["O", 0.4974, 0.6283, 0.4265], ["O", 0.6905, 0.2121, 0.3764], ["Dy", 0.5919, 0.2182, 0.4592], ["O", 0.6415, 0.749, 0.3225], ["Dy", 0.8296, 0.843, 0.3796], ["La", 0.9601, 0.8885, 0.5072], ["Dy", 0.9992, 0.1507, 0.7714], ["O", 0.269, 0.5707, 0.831], ["O", 0.9461, 0.607, 0.7366], ["O", 0.7925, 0.4153, 0.4609], ["O", 0.4191, 0.0067, 0.7523], ["Dy", 0.8028, 0.1653, 0.2917], ["O", 0.0899, 0.4292, 0.5128], ["O", 0.1037, 0.01, 0.7479], ["La", 0.0779, 0.7958, 0.2742], ["O", 0.2779, 0.7507, 0.6143], ["O", 0.2027, 0.263, 0.8191], ["O", 0.4918, 0.2933, 0.8409], ["Dy", 0.738, 0.431, 0.2394], ["O", 0.5222, 0.7391, 0.6612], ["La", 0.33, 0.5328, 0.7071], ["O", 0.6134, 0.4778, 0.6396], ["La", 0.9438, 0.5279, 0.5321], ["O", 0.6775, 0.3068, 0.7313], ["O", 0.3367, 0.4148, 0.5092], ["O", 0.3677, 0.0485, 0.4409], ["O", 0.8293, 0.7804, 0.6972], ["Dy", 0.0438, 0.9895, 0.6594], ["Dy", 0.7592, 0.798, 0.2476], ["Dy", 0.7155, 0.8997, 0.7215], ["O", 0.531, 0.7277, 0.2231], ["O", 0.4699, 0.444, 0.7447], ["Dy", 0.452, 0.7674, 0.3037], ["O", 0.6653, 0.0819, 0.4893], ["O", 0.662, 0.0278, 0.6666], ["O", 0.1459, 0.761, 0.8348], ["La", 0.8875, 0.194, 0.4331], ["O", 0.8495, 0.6636, 0.2282], ["O", 0.8804, 0.4101, 0.2901], ["O", 0.855, 0.929, 0.7988], ["La", 0.5112, 0.5424, 0.8283], ["Dy", 0.4663, 0.0705, 0.3439], ["Dy", 0.7028, 0.511, 0.7216], ["O", 0.256, 0.7051, 0.7281], ["O", 0.391, 0.8526, 0.3739], ["O", 0.3423, 0.7499, 0.497], ["La", 0.1313, 0.363, 0.8773], ["O", 0.9454, 0.899, 0.2993], ["La", 0.2409, 0.4965, 0.439], ["O", 0.9317, 0.093, 0.6908], ["O", 0.5611, 0.9984, 0.2882], ["H", 0.601, 0.1235, 0.2264], ["H", 0.2571, 0.6784, 0.2196], ["H", 0.4665, 0.6388, 0.2076], ["H", 0.7381, 0.0103, 0.2036], ["H", 0.8594, 0.1951, 0.8927], ["H", 0.4294, 0.2376, 0.8692], ["H", 0.7283, 0.7205, 0.9042], ["H", 0.1373, 0.7403, 0.8723]]}, "definitions": "The barrier for holes is the channel's valence edge less the insulator's, and that for electrons is the insulator's conduction edge less the channel's. By our own rule, the glass's valence edge passes over one filled level for every 20 anions, which in oxides usually puts it 0.2 to 0.7 eV under the highest, and with nitrogen can put it further. Its conduction edge passes over up to as many empty levels that are spread over fewer than ten atoms.", "run_times": ["r²SCAN and HSE06 on the channel in our DFT code, 2 runs (3 to 12 atoms): 8 to 30 s each on 16 vCPUs (AMD EPYC, Intel Xeon).", "melt, quench and vibrations of the glass with PET-MAD, 6 runs (95 atoms): 1,650 to 1,878 s each on 4 vCPUs (AMD EPYC).", "r²SCAN relaxation of the glass in our DFT code, 6 runs (95 atoms): 185 to 616 s each on 16 vCPUs (AMD EPYC, Intel Xeon).", "levels of the glass in our DFT code, once with HSE06 and twice with dielectric-dependent PBE0, 6 runs (95 atoms): 263 to 731 s each on 16 vCPUs (AMD EPYC, Intel Xeon).", "melt and quench of the film with PET-MAD, 16 runs (117 atoms): 627 to 2,096 s each on 4 vCPUs (AMD EPYC, Intel Xeon).", "relaxation of the sheet on the film with PET-MAD and D3, 16 runs (153 atoms): 317 to 634 s each on 4 vCPUs (AMD EPYC).", "r²SCAN+rVV10 relaxation of the stack in our DFT code, 16 runs (153 atoms): 85 to 170 s each on 16 vCPUs (AMD EPYC)."]}